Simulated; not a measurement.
{"formula": "CaGeIrO6", "space_group": "P-31c", "property": "lattice thermal conductivity", "of": {"temperature_K": 300}, "method": {"name": "the phonons' Boltzmann equation with three-phonon, four-phonon and isotope scattering but none by spins, and wave-like tunnelling between branches, on forces from r²SCAN", "program": "The DFT code, phono3py 4.13 and FourPhonon 1.3, with our own scripts for the force constants", "known_error": "In our test of r²SCAN near 300 K on 44 crystals that are bonded in three dimensions, it lay typically 13% above single crystals' measured values and 50% above polycrystals', and one in ten was off by a factor of 2. None of those was a metal or a magnet, or held hydrogen."}, "notes": ["The crystal is taken as perfectly ordered, and any mixing of its elements on one kind of site, as in a solid solution, would usually lower the conductivity, and greatly if their masses differ widely.", "The conductivity is a mean over directions, for the perfect lattice as it is at 0 K, whether or not that survives to this temperature.", "The force constants were fitted to the forces in 40 randomly displaced supercells, with Born charges found by perturbation theory with PBEsol+U, on the crystal as relaxed in that, with a U of 2.5 eV on Ir.", "The strongest bonds set the cubic forces' share, which says little of a loosely held atom.", "The carriers' medians are weighted by the heat that each mode carries, and that of the free path needn't be the product of the other two. These medians follow whichever modes still carry the heat, so more scattering can raise them.", "The carriers' speed along a direction is only its part that way, and the figures that name no direction are of the mean.", "Branches are counted from the lowest at each wavevector.", "The phonons' mesh has 405 wavevectors, and a listed mode's share of the heat is that of all its equivalent wavevectors together. The modes nearest Γ also stand for the longer waves that the mesh misses, so their shares, and those of the lowest frequencies, depend on the mesh.", "Tunnelling between branches is in the conductivity, and is left out of the shares of the heat and of the medians.", "The heat capacity and the diffusivity too are the vibrations' alone.", "Wavevectors q are in the reciprocal axes of the conventional cell.", "The values leave out spin–orbit coupling.", "The remaining notes are on the crystal's structure and ground state.", "The magnetic orders were compared without spin–orbit coupling, which is strong on Ir, and can change which is lowest.", "r²SCAN can choose the wrong magnetic order, or give one to a crystal that really has none."], "caution": "The crystal's structure or ground state is in some doubt; see the notes after the results.", "structure": {"cell": {"a": 5.053, "c": 10.042}, "sites": [["Ca", "2b", 0, 0, 0], ["Ge", "2c", "1/3", "2/3", 0.25], ["Ir", "2d", "2/3", "1/3", 0.25], ["O", "12i", 0.0046, 0.3711, 0.1462]], "relaxed_in": "r²SCAN", "starting_structure": "a calculated one from the Alexandria database"}, "values": {"conductivity_W_per_m_K": 9.5, "conductivity_by_axis_W_per_m_K": {"a": 12, "b": 12, "c": 4.1}, "isotopically_pure_conductivity_W_per_m_K": 9.7, "conductivity_in_100_nm_grains_W_per_m_K": 6.1, "conductivity_by_axis_within_one_100_nm_grain_W_per_m_K": {"a": 7.7, "b": 7.7, "c": 2.7}, "frequency_below_which_heat_is_carried_in_100_nm_grains_cm-1": {"50%": 85, "90%": 175}, "percent_of_heat_by_the_lowest_three_branches_in_100_nm_grains": 49, "lattice_thermal_diffusivity_mm2_per_s": 3.9, "isochoric_heat_capacity_MJ_per_m3_K": 2.47, "heat_carriers": {"median_free_path_nm": 38, "median_speed_km_per_s": 2.8, "median_lifetime_ps": 14, "percent_of_heat_capacity_that_carries_half_the_heat": 1.5}, "heat_carriers_along_the_best_direction": {"median_speed_km_per_s": 2.6, "median_lifetime_ps": 14, "percent_of_heat_capacity_that_carries_half_the_heat": 0.89}, "heat_carriers_along_the_worst_direction": {"median_speed_km_per_s": 1.8, "median_lifetime_ps": 17, "percent_of_heat_capacity_that_carries_half_the_heat": 0.52}, "frequency_below_which_heat_is_carried_cm-1": {"50%": 74, "90%": 144}, "percent_of_heat_by_frequency_cm-1": {"0 to 50": 20, "50 to 75": 31, "75 to 100": 21, "100 to 125": 14, "125 to 150": 6, "150 to 175": 2, "175 to 200": 1, "200 to 225": 1, "over 225": 5}, "percent_of_heat_by_branch": {"1": 14, "2": 16, "3": 29, "4": 7, "5": 13, "6": 10, "7 to 54": 12}, "modes_that_carry_the_most_heat": [{"branch": 3, "at": "q = (1/9, 0, 0)", "equivalent_wavevectors": 6, "frequency_cm-1": 56, "speed_km_per_s": 6.5, "lifetime_ps": 48, "percent_of_heat": 11.3}, {"branch": 3, "at": "q = (1/9, 0, 1/5)", "equivalent_wavevectors": 12, "frequency_cm-1": 62, "speed_km_per_s": 5.8, "lifetime_ps": 16, "percent_of_heat": 5.0}, {"branch": 2, "at": "q = (1/9, 0, 1/5)", "equivalent_wavevectors": 12, "frequency_cm-1": 34, "speed_km_per_s": 3.4, "lifetime_ps": 31, "percent_of_heat": 3.3}, {"branch": 1, "at": "q = (1/9, 0, 1/5)", "equivalent_wavevectors": 12, "frequency_cm-1": 30, "speed_km_per_s": 2.8, "lifetime_ps": 45, "percent_of_heat": 3.2}, {"branch": 2, "at": "q = (1/9, 0, 0)", "equivalent_wavevectors": 6, "frequency_cm-1": 30, "speed_km_per_s": 3.5, "lifetime_ps": 33, "percent_of_heat": 2.4}, {"branch": 6, "at": "q = (2/9, 0, 1/5)", "equivalent_wavevectors": 12, "frequency_cm-1": 109, "speed_km_per_s": 5.1, "lifetime_ps": 11, "percent_of_heat": 2.0}, {"branch": 5, "at": "q = (1/9, 1/9, 0)", "equivalent_wavevectors": 6, "frequency_cm-1": 94, "speed_km_per_s": 5.9, "lifetime_ps": 14, "percent_of_heat": 2.0}, {"branch": 5, "at": "q = (1/9, 1/9, 1/5)", "equivalent_wavevectors": 6, "frequency_cm-1": 91, "speed_km_per_s": 5.3, "lifetime_ps": 19, "percent_of_heat": 2.0}], "heat_capacity_weighted_anharmonic_linewidth_percent_of_frequency": 1.2, "cubic_forces_at_classical_thermal_displacements_percent_of_harmonic": 14, "four_phonon_percent_of_heat_carrying_phonons_scattering": 4, "tunnelling_percent_of_conductivity": 3}, "ground_state": {"method": "r²SCAN", "program": "dft", "energy_above_hull_meV_per_atom": 12, "magnetic_order": "antiferromagnetic", "kind_of_order_is_decided_in_this_method": false}, "notes_on_the_results": {"notes": ["The forces are those of the antiferromagnetic state that was calculated, at 0 K. Its spins then have less symmetry than the crystal, so the fit averages the force constants over their domains, and misses the harmonic forces by 1.3%. Heat that the spins carry is left out, and so is their scattering of phonons. That scattering would lower the lattice's part, above all where the spins are disordered. In our test at 300 K, MnF₂, MnO and MnTe, and NiO and Fe₂O₃ with a U, came out at 0.7 to 1.4 times their measured conductivities, but Cr₂O₃ at 3.4 times.", "The conductivity would be 4% higher without four-phonon scattering, and unchanged in the relaxation-time approximation.", "Our own correction for the longest sound waves, which phono3py's mesh samples poorly, gives 13% of the conductivity.", "The grains' walls are taken to scatter every phonon. The conductivity in grains includes 0.27 W/(m K) of tunnelling, which was calculated again with the walls' scattering added to the modes' widths. The values by axis within one grain include tunnelling.", "By the fitted force constants, the lowest optical mode at Γ is 67 cm⁻¹, moving the atoms mostly perpendicular to c, with 55% of its kinetic energy on Ir, 25% on O and 20% on Ge; and the lowest mode of the waves that double the cell, at A, is 45 cm⁻¹, moving the atoms mostly perpendicular to c, with 50% of its kinetic energy on Ir, 24% on O and 19% on Ge. A mode can be low because its atoms are heavy, so these shares needn't show which atom is held most loosely.", "A separate calculation of its harmonic spectrum, by frozen waves, found no imaginary mode at its own wavevectors.", "The remaining notes are on the crystal's structure and ground state.", "The magnetic order is undecided, since the states that were compared may fill their orbitals differently.", "Without a U, the gap in r²SCAN of a compound with moments on an open d shell can be several times too narrow."]}, "run_times": {"this_property": ["Drawing of randomly displaced supercells: 2 s on 4 vCPUs (AMD EPYC).", "r²SCAN single point, 44 runs (spin-polarised): from 35 s (144 atoms, 4 k-points) to 2.9 min (180 atoms, 9 k-points) on 16 vCPUs (AMD EPYC), summing to 48 min.", "PBEsol+U single point, 6 runs (36 atoms, 24 k-points, spin-polarised): 23 to 89 s each on 4 vCPUs (AMD EPYC), summing to 5.9 min.", "PBEsol+U single point, 2 runs (36 atoms, spin-polarised): 17 s (90 k-points) and 25 s (96 k-points) on 16 vCPUs (AMD EPYC).", "PBEsol+U search for the lowest filling of the orbitals (36 atoms, 6 k-points, spin-polarised, light settings): 17 s on 4 vCPUs (AMD EPYC).", "PBEsol+U relaxation (36 atoms, 54 k-points, spin-polarised, 6 steps): 47 s on 16 vCPUs (AMD EPYC).", "PBEsol+U single point with band energies, 4 runs (36 atoms, 90 k-points, spin-polarised): from 24 s (bands at 10 k-points) to 76 s (bands at 122 k-points) on 16 vCPUs (AMD EPYC), summing to 2.7 min.", "PBEsol+U DFPT permittivity and Born charges with their ground state (36 atoms, 90 k-points, further k-points of its own for the field's response, spin-polarised): 4.0 min on 16 vCPUs (AMD EPYC).", "phono3py and FourPhonon, phonon Boltzmann transport with three-phonon scattering and randomly sampled four-phonon processes, after a fit of force constants to given forces (18 atoms, 405 three-phonon q-points): 3.8 min on 16 vCPUs (AMD EPYC).", "Together these used 17 vCPU-hours."]}}